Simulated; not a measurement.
{"formula": "In2TeO6", "space_group": "P321", "property": "lattice thermal conductivity", "of": {"temperature_K": 600}, "method": {"name": "the phonons' Boltzmann equation with three-phonon, four-phonon and isotope scattering, and wave-like tunnelling between branches, on forces from r²SCAN", "program": "The DFT code, phono3py 4.13 and FourPhonon 1.3, with our own scripts for the force constants", "known_error": "In our test of r²SCAN near 300 K on 44 crystals that are bonded in three dimensions, it lay typically 13% above single crystals' measured values and 50% above polycrystals', and one in ten was off by a factor of 2."}, "notes": ["The crystal is taken as perfectly ordered, and any mixing of its elements on one kind of site, as in a solid solution, would usually lower the conductivity, and greatly if their masses differ widely.", "The conductivity is a mean over directions, for the perfect lattice as it is at 0 K, whether or not that survives to this temperature.", "The force constants were fitted to the forces in 52 randomly displaced supercells, with Born charges found by perturbation theory with r²SCAN.", "The strongest bonds set the cubic forces' share, which says little of a loosely held atom.", "The carriers' medians are weighted by the heat that each mode carries, and that of the free path needn't be the product of the other two. These medians follow whichever modes still carry the heat, so more scattering can raise them.", "Branches are counted from the lowest at each wavevector.", "The phonons' mesh has 225 wavevectors, and a listed mode's share of the heat is that of all its equivalent wavevectors together. The modes nearest Γ also stand for the longer waves that the mesh misses, so their shares, and those of the lowest frequencies, depend on the mesh.", "Tunnelling between branches is in the conductivity, and is left out of the shares of the heat and of the medians.", "The grains' walls are taken to scatter every phonon. The values by axis within one grain have the bulk crystal's tunnelling.", "An element's sites are numbered in the order in which the structure lists them.", "Wavevectors q are in the reciprocal axes of the conventional cell.", "The values leave out spin–orbit coupling.", "The remaining notes are on the crystal's structure and ground state.", "The gap of an oxide of Zn, Cd, In or tetravalent Sn in r²SCAN is often half the real one."], "structure": {"cell": {"a": 8.923, "c": 4.845}, "sites": [["In", "3e", 0.3698, 0, 0], ["In", "3f", 0.7065, 0, 0.5], ["Te", "1a", 0, 0, 0], ["Te", "2d", "1/3", "2/3", 0.4913], ["O", "6g", 0.0864, 0.2059, 0.2194], ["O", "6g", 0.1285, 0.5887, 0.2677], ["O", "6g", 0.2206, 0.46, 0.7148]], "relaxed_in": "r²SCAN", "starting_structure": "a calculated one from the Materials Project"}, "values": {"conductivity_W_per_m_K": 4.1, "conductivity_by_axis_W_per_m_K": {"a": 4.0, "b": 4.0, "c": 4.3}, "isotopically_pure_conductivity_W_per_m_K": 4.1, "conductivity_in_100_nm_grains_W_per_m_K": 2.9, "conductivity_by_axis_within_one_100_nm_grain_W_per_m_K": {"a": 2.8, "b": 2.8, "c": 3.1}, "frequency_below_which_heat_is_carried_in_100_nm_grains_cm-1": {"50%": 62, "90%": 168}, "percent_of_heat_by_the_lowest_three_branches_in_100_nm_grains": 71, "lattice_thermal_diffusivity_mm2_per_s": 1.3, "isochoric_heat_capacity_MJ_per_m3_K": 3.08, "heat_carriers": {"median_free_path_nm": 43, "median_speed_km_per_s": 3.0, "median_lifetime_ps": 11, "percent_of_heat_capacity_that_carries_half_the_heat": 0.37}, "frequency_below_which_heat_is_carried_cm-1": {"50%": 53, "90%": 125}, "percent_of_heat_by_frequency_cm-1": {"0 to 40": 28, "40 to 60": 33, "60 to 80": 16, "80 to 100": 9, "100 to 120": 3, "120 to 140": 2, "140 to 160": 1, "160 to 180": 1, "180 to 200": 1, "over 200": 5}, "percent_of_heat_by_branch": {"1": 30, "2": 24, "3": 26, "4": 3, "5": 2, "6": 2, "7 to 81": 12}, "modes_that_carry_the_most_heat": [{"branch": 3, "at": "q = (1/5, 0, 0)", "equivalent_wavevectors": 6, "frequency_cm-1": 53, "speed_km_per_s": 6.0, "lifetime_ps": 17, "percent_of_heat": 10.3}, {"branch": 1, "at": "q = (1/5, 0, 0)", "equivalent_wavevectors": 6, "frequency_cm-1": 28, "speed_km_per_s": 3.2, "lifetime_ps": 34, "percent_of_heat": 6.1}, {"branch": 1, "at": "q = (0, 1/5, 1/9)", "equivalent_wavevectors": 6, "frequency_cm-1": 33, "speed_km_per_s": 2.8, "lifetime_ps": 42, "percent_of_heat": 4.8}, {"branch": 2, "at": "q = (1/5, 0, 0)", "equivalent_wavevectors": 6, "frequency_cm-1": 29, "speed_km_per_s": 3.3, "lifetime_ps": 24, "percent_of_heat": 4.6}, {"branch": 3, "at": "q = (1/5, 0, 1/9)", "equivalent_wavevectors": 6, "frequency_cm-1": 69, "speed_km_per_s": 5.5, "lifetime_ps": 10, "percent_of_heat": 4.3}, {"branch": 3, "at": "q = (0, 0, 1/9)", "equivalent_wavevectors": 2, "frequency_cm-1": 42, "speed_km_per_s": 5.4, "lifetime_ps": 26, "percent_of_heat": 4.2}, {"branch": 2, "at": "q = (0, 1/5, 1/9)", "equivalent_wavevectors": 6, "frequency_cm-1": 37, "speed_km_per_s": 3.1, "lifetime_ps": 27, "percent_of_heat": 3.8}, {"branch": 3, "at": "q = (0, 1/5, 1/9)", "equivalent_wavevectors": 6, "frequency_cm-1": 69, "speed_km_per_s": 5.5, "lifetime_ps": 8.5, "percent_of_heat": 3.7}], "heat_capacity_weighted_anharmonic_linewidth_percent_of_frequency": 2.6, "cubic_forces_at_classical_thermal_displacements_percent_of_harmonic": 18, "four_phonon_percent_of_heat_carrying_phonons_scattering": 6, "tunnelling_percent_of_conductivity": 14}, "ground_state": {"method": "r²SCAN", "program": "dft", "energy_above_hull_meV_per_atom": 0, "magnetic_order": "none"}, "notes_on_the_results": {"notes": ["The conductivity would be 5% higher without four-phonon scattering, and unchanged in the relaxation-time approximation.", "Our own correction for the longest sound waves, which phono3py's mesh samples poorly, gives 17% of the conductivity.", "Tunnelling isn't calculated again for the mean values without four-phonon scattering, with one isotope of each element and in grains, but is held at 0.57 W/(m K).", "By the fitted force constants, the lowest optical mode at Γ is 101 cm⁻¹, moving the atoms mostly perpendicular to c, with 64% of its kinetic energy on In (56% on In2), 23% on Te (15% on Te2) and 14% on O; and the lowest mode of the waves that double the cell, at M, is 64 cm⁻¹, with 57% of its kinetic energy on In (30% on In2 and 27% on In1), 26% on Te (18% on Te2) and 18% on O.", "A separate calculation of its harmonic spectrum, by frozen waves, found no imaginary mode at its own wavevectors.", "The remaining notes are on the crystal's structure and ground state.", "An estimate puts this formula's other structure higher. It rests on a stored DFT result in the DFT code's r²SCAN+rVV10, shifted by a fit to the scale of the DFT code's r²SCAN. Only the shift depends on a structure that a learned potential relaxed."]}, "run_times": {"this_property": ["Drawing of randomly displaced supercells: 2 s on 4 vCPUs (Intel Xeon).", "r²SCAN single point, 56 runs: from 11 s (81 atoms, 4 k-points) to 55 s (135 atoms, 2×2×2 k-mesh) on 16 vCPUs (AMD EPYC), summing to 18 min.", "r²SCAN DFPT permittivity and Born charges with their ground state (27 atoms, 45 k-points, further k-points of its own for the field's response): 1.7 min on 16 vCPUs (AMD EPYC).", "phono3py and FourPhonon, phonon Boltzmann transport with three-phonon scattering and randomly sampled four-phonon processes, after a fit of force constants to given forces (27 atoms, 225 three-phonon q-points): 4.7 min on 16 vCPUs (AMD EPYC).", "Together these used 6.5 vCPU-hours."]}}